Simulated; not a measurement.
{"material": "amorphous SiO₂/largely crystalline HfO₂ with an oxide layer of 75% Al and 25% P", "family": "dipole layers between amorphous silica and largely crystalline hafnia", "design": {"dopant": "Al", "codopant": "P", "share": 25}, "added_cations_1e14_per_cm2": {"Al": 5.44, "P": 1.81}, "method": "Learned potentials made this structure. NEP89 quenched the two films, and PET-MAD relaxed them, and then, with every mass set to 25 u, melted the middle of the stack at 5000 K, held it at 3200 K for 4.5 ps, cooled it to 1400 K in 9 ps and then to 100 K, and relaxed it. r²SCAN at 500 eV (PAW, Γ point, dipole correction) then relaxed it for up to 12 steps, towards 0.12 eV/Å. Atoms tagged 0 stayed where the potentials put them, and those tagged 2 moved as one body. The undoped stacks' and crystalline oxides' values were calculated beforehand in the DFT code, with the same PAW files. A threshold shift is the vacuum step of a blank, which is the same stack with a layer of HfO₂, less this stack's. In trials with P alone, no chain of bonds joined the silica to the hafnia in 3 of 16 cells. The shift of such a cell is that of two separate faces with the oxide between them, and not of a bonded gate stack.", "check_against_measurements": "This method missed its check: for six elements, differences between mean shifts were 0.32 V off, where 0.25 was allowed and predicting no change gives 0.44. That supports a large change's direction, and not its size. The other quantities are unchecked. Measured with Al alone, in other stacks: +40 mV for each 10¹⁴/cm² (Suarez-Segovia et al., IEEE Electron Device Letters), and +0.12 V for 0.56 nm of its oxide (Zheng et al., IEEE Transactions on Electron Devices, 2022). No measured shift was compared for P.", "limits": "There is no silicon channel, gate metal or fixed charge, and the layer was put at the interface by hand. The potentials have no explicit long-range electrostatics. PET-MAD's energies favour large dipoles more than r²SCAN's do, so it probably exaggerates differences between layers. The slab's free faces can set its gap. The melt's height is fixed by an assumed volume for each oxide, which the added thickness mostly repeats.", "note": "This is one small glass. Its step scatters from glass to glass by 0.6 to 1.2 V, depending on the layer, so only the mean of many is a prediction. A state's shares are as the DFT code divides it among the atoms, and another division would give other shares.", "zero_of_the_shifts": "The blank only adds HfO₂ to HfO₂, which should shift nothing, yet its vacuum step lies 0.26 ± 0.05 V from that of the stack with no layer, for an unknown cause. So the zero of these shifts is unsure by about that much, and those from the blank were mostly more negative than the measured ones.", "threshold_shift_of_all_cells_V": {"mean": 0.041, "standard_error": 0.094, "cells": 127, "mean_from_the_stack_with_no_layer": 0.302}, "r2SCAN": {"vacuum_step_hafnia_less_silica_eV": -1.592, "slab_gap_eV": 4.123, "highest_filled_state_shares": {"O": 0.94, "Si": 0.0, "Hf": 0.04, "P": 0.0, "Al": 0.02}, "lowest_empty_state_shares": {"O": 0.39, "Si": 0.0, "Hf": 0.61, "P": 0.0, "Al": 0.0}, "threshold_shift_V": 0.047, "largest_force_left_eV_per_angstrom": 0.11, "dopants": {"Al": {"effective_coordination_number": 3.97, "oxygen_bond_angstrom": 1.789, "share_of_its_oxygens_on_Si": 0.38, "share_of_its_oxygens_on_Hf": 0.43}, "P": {"effective_coordination_number": 3.99, "oxygen_bond_angstrom": 1.536, "share_of_its_oxygens_on_Si": 0.25, "share_of_its_oxygens_on_Hf": 0.12}}, "Si_O_Si_bridges": 43, "oxygens_on_one_Si": 10, "O_O_bonds": 0}, "structure_from_the_learned_potentials": {"cell_angstrom": [10.5, 10.5, 29.0], "elements": "O Si Si Si O O O Si O O O O O O O Si O O Si Si O O Si O O Si O O Si O Si O Si O Si O O O Si O O O O O Si Si O O O Si O O O O Si O O Si O O O O O Si O Si O Si Si Si O O O O O Hf O Hf O O Hf Hf Hf Hf Hf O O O Hf O O O O Hf O Hf O O O O O O O O O O O O O Hf O Hf Hf O Hf Hf O O O O Hf Hf O O O Hf O O Hf O Hf Hf Hf O O O Hf O O O O Hf O O P Al O Al O Al O O O Al O Al O Al P O O O O O O O", "tags": "1110101001101010110001001000111010000111111011110110101010000101001110101111211111112121212222212212122212221221222111112111222111222211221221211111111111111111111111", "positions_angstrom": [[1.812, 7.88, 13.147], [6.485, 9.581, 10.567], [0.74, 6.926, 12.369], [6.634, 8.382, 7.518], [6.779, 3.282, 11.067], [3.826, 2.789, 8.833], [7.873, 10.08, 11.21], [9.465, 2.589, 8.285], [0.504, 2.255, 7.822], [7.455, 7.166, 13.278], [0.65, 7.472, 10.844], [0.215, 10.23, 7.779], [5.859, 8.532, 11.679], [9.564, 5.928, 6.098], [5.423, 0.345, 10.77], [0.152, 10.073, 6.144], [0.397, 2.971, 11.74], [8.418, 4.603, 12.605], [8.408, 1.641, 5.849], [4.251, 2.934, 7.293], [5.741, 6.997, 7.519], [3.111, 10.295, 12.095], [5.97, 5.375, 7.44], [7.142, 5.053, 6.377], [6.539, 5.851, 11.393], [5.689, 0.572, 6.111], [8.088, 7.968, 6.974], [10.138, 7.206, 8.408], [0.057, 1.642, 10.884], [1.548, 1.545, 13.898], [6.102, 4.638, 10.457], [8.391, 1.663, 7.483], [3.532, 3.43, 10.249], [6.766, 9.087, 8.96], [2.854, 0.858, 6.156], [1.548, 0.157, 5.484], [4.211, 0.313, 5.441], [1.281, 1.036, 9.991], [10.036, 6.692, 9.935], [4.421, 4.92, 15.278], [4.504, 4.644, 10.598], [8.841, 9.685, 13.709], [2.083, 4.064, 10.163], [4.683, 4.481, 6.994], [7.998, 6.13, 12.09], [6.011, 7.991, 13.206], [4.749, 7.011, 13.589], [9.388, 2.143, 9.843], [3.076, 2.492, 6.231], [7.475, 3.217, 12.559], [10.317, 5.1, 10.133], [6.43, 4.784, 8.876], [8.651, 6.875, 10.761], [9.149, 4.119, 7.889], [4.264, 6.477, 15.037], [2.651, 0.53, 7.766], [6.156, 8.998, 14.474], [9.586, 7.378, 6.875], [9.504, 0.503, 5.45], [8.792, 3.213, 5.45], [6.974, 1.133, 5.26], [3.713, 2.288, 11.359], [6.045, 9.573, 6.605], [4.272, 0.852, 11.795], [5.433, 1.809, 7.147], [8.686, 4.574, 6.395], [8.162, 1.744, 12.757], [8.702, 0.205, 12.48], [0.865, 4.385, 11.138], [1.196, 0.878, 8.4], [4.445, 1.212, 13.554], [10.424, 8.464, 5.978], [8.574, 2.831, 20.002], [3.155, 7.989, 18.129], [1.475, 7.933, 20.059], [8.503, 6.863, 18.068], [10.179, 1.338, 21.925], [3.208, 4.12, 19.642], [4.992, 7.964, 19.998], [8.651, 5.403, 19.646], [4.908, 1.556, 18.353], [10.248, 4.152, 19.666], [10.082, 9.486, 19.604], [6.689, 9.468, 19.569], [6.679, 5.117, 23.313], [0.121, 3.312, 15.129], [4.93, 9.069, 23.678], [4.613, 2.637, 20.1], [4.93, 7.701, 22.207], [6.735, 5.75, 18.063], [3.175, 3.866, 21.728], [6.679, 6.584, 21.919], [10.182, 3.866, 21.731], [10.178, 5.115, 23.316], [3.177, 1.337, 21.922], [8.252, 1.632, 18.29], [4.926, 3.82, 23.678], [1.432, 9.065, 23.679], [2.664, 7.015, 15.317], [10.178, 6.585, 21.923], [1.473, 2.742, 20.104], [1.431, 3.819, 23.69], [1.428, 1.008, 23.74], [8.429, 1.012, 23.739], [2.602, 9.488, 14.842], [8.425, 6.263, 23.737], [6.686, 3.864, 21.73], [4.93, 1.01, 23.732], [3.352, 5.396, 17.755], [4.929, 2.451, 22.207], [6.686, 9.114, 21.724], [1.426, 1.446, 18.369], [1.428, 7.7, 22.205], [1.428, 6.262, 23.737], [8.43, 7.702, 22.205], [1.481, 6.89, 18.343], [10.06, 0.507, 18.192], [10.295, 8.017, 18.125], [6.508, 2.899, 18.493], [1.407, 10.454, 19.834], [10.179, 10.362, 23.311], [3.2, 9.437, 19.607], [0.159, 3.112, 18.022], [1.427, 5.337, 19.611], [3.181, 6.586, 21.923], [6.681, 10.366, 23.309], [10.181, 9.115, 21.723], [6.638, 8.292, 17.852], [6.828, 4.393, 19.655], [8.372, 8.0, 19.884], [1.428, 2.453, 22.214], [8.431, 2.455, 22.212], [3.178, 10.362, 23.309], [8.434, 3.82, 23.689], [8.427, 2.796, 16.734], [2.556, 3.339, 15.269], [3.178, 5.114, 23.314], [6.682, 1.336, 21.92], [8.338, 0.05, 19.912], [4.931, 6.262, 23.74], [8.432, 9.069, 23.681], [4.942, 6.756, 18.332], [3.178, 9.114, 21.722], [3.2, 0.359, 18.107], [1.354, 2.398, 15.162], [6.583, 8.283, 16.033], [6.642, 0.424, 17.946], [9.803, 3.81, 16.615], [4.871, 2.466, 16.277], [5.157, 2.516, 14.576], [9.83, 6.956, 13.158], [9.927, 5.48, 17.34], [10.182, 0.444, 11.863], [3.665, 3.889, 16.542], [6.362, 3.32, 13.712], [2.778, 0.321, 13.716], [5.135, 7.218, 16.207], [9.184, 8.097, 14.414], [1.838, 8.183, 14.673], [8.258, 7.691, 15.931], [0.431, 8.206, 15.224], [3.124, 2.916, 18.014], [1.33, 1.41, 16.317], [4.964, 0.016, 19.833], [4.934, 5.265, 19.803], [1.273, 5.394, 12.339]]}, "structure_after_r2SCAN": {"cell_angstrom": [10.5, 10.5, 29.0], "elements": "O Si Si Si O O O Si O O O O O O O Si O O Si Si O O Si O O Si O O Si O Si O Si O Si O O O Si O O O O O Si Si O O O Si O O O O Si O O Si O O O O O Si O Si O Si Si Si O O O O O Hf O Hf O O Hf Hf Hf Hf Hf O O O Hf O O O O Hf O Hf O O O O O O O O O O O O O Hf O Hf Hf O Hf Hf O O O O Hf Hf O O O Hf O O Hf O Hf Hf Hf O O O Hf O O O O Hf O O P Al O Al O Al O O O Al O Al O Al P O O O O O O O", "tags": "1110101001101010110001001000111010000111111011110110101010000101001110101111211111112121212222212212122212221221222111112111222111222211221221211111111111111111111111", "positions_angstrom": [[1.849, 7.997, 13.024], [6.512, 9.619, 10.524], [0.781, 6.981, 12.317], [6.634, 8.382, 7.518], [6.788, 3.266, 11.042], [3.826, 2.789, 8.833], [7.895, 10.038, 11.237], [9.465, 2.589, 8.285], [0.504, 2.255, 7.822], [7.449, 7.17, 13.152], [0.677, 7.494, 10.79], [0.215, 10.23, 7.779], [5.822, 8.507, 11.5], [9.564, 5.928, 6.098], [5.522, 0.433, 10.742], [0.152, 10.073, 6.144], [0.417, 2.995, 11.725], [8.514, 4.636, 12.461], [8.408, 1.641, 5.849], [4.251, 2.934, 7.293], [5.741, 6.997, 7.519], [3.316, 10.278, 12.137], [5.97, 5.375, 7.44], [7.142, 5.053, 6.377], [6.549, 5.841, 11.313], [5.689, 0.572, 6.111], [8.088, 7.968, 6.974], [10.138, 7.206, 8.408], [0.078, 1.658, 10.88], [1.709, 1.602, 13.715], [6.089, 4.605, 10.436], [8.391, 1.663, 7.483], [3.503, 3.442, 10.23], [6.766, 9.087, 8.96], [2.854, 0.858, 6.156], [1.548, 0.157, 5.484], [4.211, 0.313, 5.441], [1.295, 1.043, 9.988], [10.046, 6.708, 9.92], [4.295, 4.649, 14.8], [4.499, 4.625, 10.618], [8.879, 9.739, 13.735], [2.071, 4.108, 10.128], [4.683, 4.481, 6.994], [7.995, 6.136, 11.989], [5.974, 7.919, 12.991], [4.757, 6.846, 13.266], [9.399, 2.153, 9.847], [3.076, 2.492, 6.231], [7.566, 3.25, 12.495], [10.301, 5.12, 10.143], [6.43, 4.784, 8.876], [8.66, 6.934, 10.718], [9.149, 4.119, 7.889], [4.273, 6.264, 14.68], [2.651, 0.53, 7.766], [6.006, 8.925, 14.265], [9.586, 7.378, 6.875], [9.504, 0.503, 5.45], [8.792, 3.213, 5.45], [6.974, 1.133, 5.26], [3.654, 2.278, 11.306], [6.045, 9.573, 6.605], [4.368, 0.923, 11.773], [5.433, 1.809, 7.147], [8.686, 4.574, 6.395], [8.194, 1.762, 12.705], [8.727, 0.22, 12.469], [0.868, 4.416, 11.129], [1.196, 0.878, 8.4], [4.555, 1.41, 13.468], [10.424, 8.464, 5.978], [8.46, 2.842, 19.683], [3.031, 7.912, 17.78], [1.371, 7.912, 19.738], [8.411, 6.847, 17.811], [10.043, 1.346, 21.61], [3.11, 4.111, 19.35], [4.842, 7.952, 19.686], [8.598, 5.404, 19.35], [4.753, 1.522, 18.07], [10.172, 4.124, 19.341], [9.918, 9.532, 19.314], [6.526, 9.46, 19.256], [6.543, 5.125, 22.998], [-0.177, 3.058, 14.796], [4.794, 9.077, 23.363], [4.447, 2.608, 19.809], [4.794, 7.709, 21.892], [6.665, 5.732, 17.801], [3.039, 3.874, 21.412], [6.543, 6.592, 21.604], [10.046, 3.874, 21.416], [10.042, 5.123, 23.001], [3.041, 1.345, 21.607], [8.079, 1.639, 17.986], [4.79, 3.827, 23.363], [1.296, 9.073, 23.364], [2.746, 6.914, 15.039], [10.042, 6.593, 21.608], [1.319, 2.736, 19.81], [1.295, 3.826, 23.375], [1.292, 1.016, 23.425], [8.293, 1.02, 23.424], [2.752, 9.468, 14.787], [8.289, 6.271, 23.422], [6.55, 3.872, 21.415], [4.794, 1.018, 23.417], [3.37, 5.302, 17.401], [4.794, 2.459, 21.892], [6.55, 9.122, 21.409], [1.3, 1.42, 18.082], [1.292, 7.708, 21.89], [1.292, 6.27, 23.422], [8.294, 7.71, 21.89], [1.302, 6.902, 18.006], [9.901, 0.546, 17.911], [10.147, 8.056, 17.875], [6.344, 2.864, 18.261], [1.268, 10.429, 19.53], [10.043, 10.37, 22.996], [3.063, 9.38, 19.279], [0.11, 3.132, 17.671], [1.341, 5.325, 19.236], [3.045, 6.594, 21.608], [6.545, 10.373, 22.994], [10.045, 9.122, 21.408], [6.426, 8.259, 17.542], [6.758, 4.385, 19.356], [8.21, 8.011, 19.581], [1.292, 2.461, 21.899], [8.295, 2.463, 21.897], [3.042, 10.37, 22.994], [8.298, 3.828, 23.374], [8.27, 2.949, 16.557], [2.111, 3.549, 15.265], [3.042, 5.122, 22.999], [6.547, 1.344, 21.605], [8.163, 0.069, 19.614], [4.795, 6.27, 23.425], [8.296, 9.076, 23.366], [4.843, 6.701, 18.028], [3.042, 9.122, 21.407], [3.063, 0.3, 17.801], [1.188, 2.37, 14.944], [6.506, 8.158, 15.754], [6.489, 0.406, 17.628], [9.713, 3.832, 16.302], [4.685, 2.485, 16.05], [5.124, 2.89, 14.412], [9.904, 7.037, 13.143], [9.901, 5.524, 17.028], [10.206, 0.451, 11.853], [3.469, 3.83, 16.317], [6.529, 3.476, 13.687], [2.969, 0.377, 13.724], [5.204, 6.893, 15.858], [9.299, 8.163, 14.382], [1.964, 8.188, 14.557], [8.23, 7.696, 15.756], [0.589, 8.19, 15.206], [2.952, 2.856, 17.776], [1.22, 1.311, 16.039], [4.813, -0.003, 19.544], [4.841, 5.248, 19.516], [1.306, 5.443, 12.312]]}, "run_times": ["melt and quench of 2 cells with the learned potential PET-MAD, 64 runs (166 atoms): 2,057 to 5,194 s each on 4 vCPUs (AMD EPYC, Intel Xeon).", "r²SCAN relaxation, 127 runs (166 atoms): 99 to 726 s each on 16 vCPUs (AMD EPYC, Intel Xeon).", "HSE06 single point, 4 runs (166 atoms): 439 to 823 s each on 16 vCPUs (AMD EPYC, Intel Xeon)."]}